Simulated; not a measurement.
{"subject": "Diffusion of one Ag adatom on Ni(111) under 3% of biaxial tension", "series": ["Adatoms on Ni(111) under 3% of biaxial tension, in which the adatom changes", "Ag adatoms on Ni(111), under strain, in which the biaxial strain changes"], "substrate": "The cell has Ni₆₄ and one adatom, in 10.35 × 10.35 Å at 60°, and is 22.0 Å high. It was cut from the fcc crystal (a = 3.554 Å in RPBE), with close-packed rows along x, and its lowest 32 atoms are held. In RPBE the slab's moments of over 0.3 μB are all parallel. The clean slab was relaxed in each semilocal method, also from one random shake, which found nothing lower by over 0.02 eV. No other reconstruction was tried, whatever the real face does.", "method": {"RPBE": "Plane-wave PAW in the DFT code, with a cutoff of 420 eV (the middle of a smooth one), 3 × 3 k-points centred on Γ, Gaussian smearing of 0.15 eV extrapolated to zero, and a dipole correction. Spin is collinear, with a free moment. Each site and saddle is converged to 0.03 eV/Å on DFT's own forces, and each saddle's DFT curvature along its path is negative or nearly zero, unless a doubt says otherwise. Forces had an SCF tolerance of 1e-6 eV an atom, which is looser than the default. Each energy had the default, and the program's search for lower electronic states. In a magnetic slab that search keeps the order of the slab's moments.", "r²SCAN+rVV10": "Converged in the same way at its own lattice constant (-2.5%), with a cutoff of 510 eV. Its points began at RPBE's, and it had no search of its own for other sites or paths.", "search": "The learned potential PET-OMat-S v1.0.0, corrected to this case's 9 RPBE points, proposed the structures. From 6 unlike places it found 2 sites and traced 1 path between sites, and 4 exchanges with one surface atom, of which DFT followed the lowest if it came within about 0.6 eV of the hops. Every energy here is DFT's, but which sites a saddle joins, and the stability of each point in other directions, rest on that corrected potential. An exchange that DFT didn't follow can still end far below the adatom's lowest site.", "left_out": "The energies have no zero-point or thermal part, and no spin–orbit coupling. The cell is neutral, and the surface has no defects but those named."}, "known_errors": ["No measurement on a strained, capped, alloyed or partly covered metal was compared. Against 87 measured barriers on flat faces, mostly of metals, r²SCAN+rVV10's median error is 26% (0.08 eV), more often too high than too low, which misses our mark of 20%. Between cases that share an adatom or a substrate and differ by over 0.1 eV, it has the right order in 169 of 186 pairs, with a mean error of 47% of the mean difference. The measurements have errors too, and those of different laboratories sometimes differ severalfold. On the 67 that all three have, the median errors are 25% in r²SCAN+rVV10, 26% in PBEsol and 19% in RPBE.", "Against 26 measured adsorption energies of metal atoms, nearly all on metals, r²SCAN+rVV10's median error is 26% (0.53 eV; always guessing the measured median gives 15%), and it binds too strongly in 21. That misses our mark of 10%.", "A harder search from other starts, begun on another potential, was made for 24 random cases of this sort. It changed none of 31 barriers by over 0.03 eV, and 2 more had a value in only one of the searches. Rearranged structures are only met by chance, and it met one over 0.1 eV below the usual search's lowest in 1 of those cases. In one its lowest site was 1.6 eV (20%) higher.", "In 15 random cases on flat metals, two more layers with a finer k-mesh and more vacuum changed barriers by a mean of 0.01 eV (2% of their mean size) and at most 0.03 eV, and adsorption energies by a mean of 0.04 eV (1% or less of their mean size) and at most 0.14 eV. In 1 case the larger cell gave no barrier. In one more the two cells' lowest sites were unlike structures, 2.8 eV apart.", "In 11 random cases on flat metals, a wider cell changed barriers by a mean of 0.01 eV (3% of their mean size) and at most 0.07 eV, and adsorption energies by a mean of 0.04 eV (1% of their mean size) and at most 0.11 eV. In one more the two cells' lowest sites were unlike structures, 1.1 eV apart."], "meanings": "An adsorption energy is from the clean slab and the free atom, and is negative where the atom binds. A barrier for hopping is the highest saddle on the lowest route that was found from the adatom's lowest site to a copy of it, less that site's energy. A structure counts as rearranged, and not as a site, if an atom of the slab has left its place, or if the adatom lies over 2 Å below where it would touch the slab from above (by covalent radii).", "energies_eV": {"barrier for hopping, in the easiest direction": {"RPBE": 0.051, "r²SCAN+rVV10": 0.07}, "adsorption energy": {"RPBE": -1.988, "r²SCAN+rVV10": -2.808}}, "rates_per_second": {"about": "At 25, 100, 250 and 400 °C, for crossing one copy of that saddle from the site that its barrier counts from, by transition-state theory with no tunnelling or recrossing. Every method takes RPBE's prefactors, which treat the adatom alone, on a held slab, as a quantum harmonic oscillator. The prefactors haven't been checked against measurements, and an error of 0.1 eV in a barrier changes a rate 49-fold at 25 °C and 5.6-fold at 400 °C.", "hopping, in the easiest direction": {"prefactor": "1.1e12, 1.1e12, 1.1e12, 1.1e12 (from vibrations of 1.5, 1.5 and 3.6 THz at the site, and 2.0 and 3.7 THz across the saddle)", "RPBE": "1.5e11, 2.2e11, 3.5e11, 4.5e11", "r²SCAN+rVV10": "7.1e10, 1.2e11, 2.3e11, 3.2e11"}}, "routes_in_RPBE": {"barrier for hopping, in the easiest direction": "Routes of this height span the whole plane. On the corrected potential one of them has 2 moves, of 1.5 and 1.5 Å, and advances by (2.6, 0.0) Å."}, "sites_and_saddles_in_RPBE": {"lowest site": {"place": "an fcc hollow (above no atom of the second layer)", "nearest_neighbours_A": "3 Ni at 2.63", "height_over_the_clean_slab's_outermost_atom_A": 2.14, "most_displaced_atom_of_the_slab": "Ni, by 0.04 Å", "adatom's_Bader_charge_e": 0.02, "adatom's_Hirshfeld_moment_muB_along_the_top_layer's": 0.0, "change_in_the_work_function_eV": -0.43, "atoms_around_the_adatom_A": "Ag 0.00 0.00 0.00; Ni 0.00 1.53 -2.14; Ni -1.32 -0.77 -2.14; Ni 1.33 -0.77 -2.14; Ni -2.58 1.49 -2.12; Ni 2.59 1.49 -2.12; Ni 0.00 -2.99 -2.12"}, "saddle of the hop": {"energy_over_the_lowest_site_eV": 0.051, "place": "a bridge", "nearest_neighbours_A": "1 Ni at 2.56, 1 Ni at 2.57, 1 Ni at 3.03", "height_over_the_clean_slab's_outermost_atom_A": 2.15, "most_displaced_atom_of_the_slab": "Ni, by 0.07 Å", "adatom's_Bader_charge_e": 0.03, "adatom's_Hirshfeld_moment_muB_along_the_top_layer's": -0.01, "change_in_the_work_function_eV": -0.43, "adatom's_rough_share_of_the_motion_along_the_path": 0.99, "atoms_around_the_adatom_A": "Ag 0.00 0.00 0.00; Ni 0.70 1.16 -2.18; Ni -0.65 -1.19 -2.18; Ni -1.88 1.09 -2.11; Ni 1.94 -1.12 -2.11; Ni -0.62 3.36 -2.14; Ni -3.22 -1.15 -2.14; Ni 3.27 1.10 -2.14; Ni 0.68 -3.39 -2.14; Ni -0.62 0.35 -4.14"}, "other site 1": {"energy_over_the_lowest_site_eV": 0.014, "place": "an hcp hollow (above an atom of the second layer)", "nearest_neighbours_A": "1 Ni at 2.63, 2 Ni at 2.64", "height_over_the_clean_slab's_outermost_atom_A": 2.16, "most_displaced_atom_of_the_slab": "Ni, by 0.03 Å", "adatom's_Bader_charge_e": 0.02, "adatom's_Hirshfeld_moment_muB_along_the_top_layer's": -0.01, "change_in_the_work_function_eV": -0.43, "atoms_around_the_adatom_A": "Ag 0.00 0.00 0.00; Ni -1.32 0.76 -2.15; Ni 1.32 0.76 -2.15; Ni 0.00 -1.52 -2.15; Ni 0.00 2.99 -2.14; Ni 2.59 -1.50 -2.14; Ni -2.59 -1.50 -2.14; Ni 0.00 0.00 -4.14"}}, "clean_surface": {"work_function_eV": {"RPBE": 4.76, "r²SCAN+rVV10": 4.82}, "top_layer's_d_band_centre_from_the_Fermi_level_eV": {"RPBE": {"Ni": -1.34}}, "largest_Hirshfeld_moment_of_an_atom_muB": {"RPBE": 0.72, "r²SCAN+rVV10": 0.87}}, "free_atom": {"moment_muB": {"RPBE": 1.0, "r²SCAN+rVV10": 1.0}}, "run_times": ["r²SCAN+rVV10 relaxation of a bulk metal in the DFT code (1 atoms): 9 s on 8 vCPUs (AMD EPYC).", "r²SCAN+rVV10 relaxation of a clean slab (64 atoms): 674 s on 16 vCPUs (AMD EPYC).", "RPBE relaxation of a bulk metal in the DFT code (1 atoms): 8 s on 8 vCPUs (AMD EPYC).", "RPBE relaxation of a clean slab, 2 runs (64 atoms): 36 to 296 s each on 16 vCPUs (AMD EPYC, AMD EPYC 9755).", "search for sites and paths on the learned potential PET-OMat-S v1.0.0 (65 atoms): 60 s on 8 vCPUs (AMD EPYC).", "RPBE single points that steer the search in the DFT code, 3 runs (65 atoms): 10 to 20 s each on one H100.", "search for sites and paths on the learned potential PET-OMat-S v1.0.0, corrected to the DFT points so far, 2 runs (65 atoms): 85 to 194 s each on 8 vCPUs (AMD EPYC).", "RPBE points that settle a minimum, and its search for lower states, in the DFT code, 2 runs (65 atoms): 24 to 25 s each on one H100.", "RPBE points that settle a saddle, and its search for lower states, in the DFT code (65 atoms): 28 s on one H100.", "RPBE single point of a clean slab, with the search for lower states, in the DFT code (64 atoms): 184 s on 16 vCPUs (AMD EPYC).", "RPBE states of a free atom in the DFT code (1 atoms): 10 s on 8 vCPUs (AMD EPYC).", "RPBE single points for the adatom's vibrations in the DFT code, 2 runs (65 atoms): 22 s each on one H100.", "r²SCAN+rVV10 single point of a clean slab, with the search for lower states, in the DFT code (64 atoms): 1,028 s on 16 vCPUs (AMD EPYC).", "r²SCAN+rVV10 states of a free atom in the DFT code (1 atoms): 31 s on 8 vCPUs (AMD EPYC).", "r²SCAN+rVV10 points that settle a minimum, and its search for lower states, in the DFT code, 2 runs (65 atoms): 40 to 41 s each on one H100.", "r²SCAN+rVV10 points that settle a saddle, and its search for lower states, in the DFT code (65 atoms): 54 s on one H100."]}